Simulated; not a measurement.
{"formula": "Ag7Te5", "space_group": "C2/m", "property": "relaxed structure and formation energy", "method": {"name": "r²SCAN+rVV10", "program": "dft"}, "notes": ["A learned potential took the relaxation's first steps, and DFT finished it. No distortion of lower symmetry was looked for, except any that an order of spins or orbitals brings, so the crystal may be unstable against one.", "The values with spin–orbit coupling rest on a further run, with no atom moved. All the others leave it out.", "The hull is built from a list of measured and predicted phases of these elements, in the same method. Most of those were relaxed by a learned potential and then loosely by DFT, which in a few left the potential's cell as it was.", "In our tests the cohesive energies of 22 transition metals missed by 0.4 eV per atom on average, and a compound carries its elements' errors in proportion.", "The states at the Fermi level are averaged over about 0.1 eV.", "A label such as Ag1 counts that element's sites, in the structure's order.", "The formation energy is relative to fcc Ag and trigonal Te.", "Our list of phases has no other structure of this formula, so none was compared."], "structure": {"cell": {"a": 13.658, "b": 4.044, "c": 10.918, "beta": 100.71}, "sites": [["Ag", "2a", 0, 0, 0], ["Ag", "4i", 0.1474, 0, 0.575], ["Ag", "4i", 0.2444, 0, 0.8336], ["Ag", "4i", 0.4493, 0, 0.7476], ["Te", "2d", 0, 0.5, 0.5], ["Te", "4i", 0.2034, 0, 0.3264], ["Te", "4i", 0.3792, 0, 0.0753]], "relaxed_in": "r²SCAN+rVV10", "before_relaxation": {"source": "a calculated one from the Alexandria database", "space_group": "C2/m", "cell": {"a": 13.625, "b": 4.119, "c": 11.135, "beta": 99.82}, "sites": [["Ag", "2a", 0, 0, 0], ["Ag", "4i", 0.1486, 0, 0.573], ["Ag", "4i", 0.2468, 0, 0.8331], ["Ag", "4i", 0.4517, 0, 0.7469], ["Te", "2d", 0, 0.5, 0.5], ["Te", "4i", 0.2023, 0, 0.3267], ["Te", "4i", 0.3782, 0, 0.075]]}}, "values": {"formation_energy_eV_per_atom": 0.014, "energy_above_hull_meV_per_atom": 85, "cohesive_energy_eV_per_atom": 2.88, "band_gap_eV": 0.0, "states_at_fermi_level_per_eV_per_atom": 0.43, "unenhanced_sommerfeld_coefficient_mJ_per_K2_per_mol_of_atoms": 1.0, "density_g_per_cm3": 7.81, "volume_Å3_per_atom": 24.69, "magnetic_order": "none", "formation_energy_with_spin_orbit_eV_per_atom": 0.018, "band_gap_with_spin_orbit_eV": 0.0, "states_at_fermi_level_with_spin_orbit_per_eV_per_atom": 0.44, "dimensions_of_bonding": 3, "is_polar": false, "nearest_neighbours_Å": {"Ag–Te": 2.75}, "neighbours": {"Ag1": "4 Te at 2.83 Å and 4 Ag at 3.38 Å [AgTe₄ square]", "Ag2": "5 Te (2 at 2.86, 2 at 2.93 and 1 at 2.95 Å) and 1 Ag at 2.89 Å", "Ag3": "5 Te (2 at 2.85 and 3 at 2.92 Å) and 2 Ag at 2.89 and 3.11 Å", "Ag4": "4 Te (1 at 2.75 and 3 at 2.91 Å) and 3 Ag (1 at 3.11 and 2 at 3.38 Å) [AgTe₄, with angles of 88, 91, 110 and 132°]", "Te1 and Te3": "6 Ag at 2.75 to 2.92 Å", "Te2": "7 Ag at 2.85 to 2.95 Å"}, "lowest_mixture_of_other_formulas": [{"formula": "Ag2Te", "space_group": "P2_1/c", "share_of_atoms": 0.875, "formation_energy_eV_per_atom": -0.081, "structure_is_from": "the Materials Project"}, {"formula": "Te", "share_of_atoms": 0.125}], "energy_above_that_mixture_meV_per_atom": 85}, "notes_on_the_results": {"notes": ["Through its 4 to 5 Te, each Ag shares edges with 4 to 9 Ag, and corners with 10 to 14 Ag (Ag–Te–Ag 75 to 180°).", "No lower state came from starting with parallel or opposed spins."], "on_the_method": {"known_error": "On compounds with a large volume per atom in our tests, it missed measured formation enthalpies by 0.06 eV per atom and volumes by 1.7% on average. Its competing phases and elements may have used any of our builds. Put on one zero, their energies agreed within 0.13 meV per atom in nine of ten, but about one magnetic run in fifty ended in another state."}}, "run_times": {"relaxation_and_ground_state": ["The learned potential PET-MAD, first guess at the structure, which DFT may not use (12 atoms): 11 s on 4 vCPUs (AMD EPYC).", "r²SCAN+rVV10 single point (12 atoms, 36 k-points, spin-polarised): 40 s on 4 vCPUs (AMD EPYC).", "r²SCAN+rVV10 single point, 11 runs: from 7 s (12 atoms, 120 k-points, light settings) to 1.8 min (24 atoms, 72 k-points, spin-polarised, light settings) on 16 vCPUs (Intel Xeon), summing to 5.6 min.", "r²SCAN+rVV10 relaxation (12 atoms, 144 k-points, 6 steps): 30 s on 16 vCPUs (Intel Xeon).", "r²SCAN+rVV10 single point with band energies (12 atoms, 160 k-points, bands at 236 k-points): 45 s on 16 vCPUs (Intel Xeon).", "r²SCAN+rVV10 single point with density of states (12 atoms, 96 k-points, 768-point k-mesh for the density of states): 32 s on 16 vCPUs (Intel Xeon).", "r²SCAN+rVV10+SOC single point with density of states (12 atoms, 96 k-points, 768-point k-mesh for the density of states): 47 s on 16 vCPUs (AMD EPYC).", "Together these used 2.2 vCPU-hours."]}}